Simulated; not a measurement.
{"formula": "ZnCl2", "space_group": "P4_2/nmc", "property": "one free layer's structure and bands, and the energy to peel it off the crystal", "method": {"name": "r²SCAN+rVV10, with HSE06 for the gap that is marked so", "program": "dft", "known_error": "In our tests its exfoliation energies lay within the wide scatter of measurements for three crystals and 35% under the one measurement for a fourth, the gaps of 11 monolayers were on average a fifth narrower than tunnelling spectra give on a substrate (which itself narrows them), and the ionisation energies of three dichalcogenides were within 0.15 eV of the usual values on a substrate, so that with the narrow gaps their affinities came out 0.4 to 0.6 eV too large, while wide-gap BN's ionisation energy was 1.5 eV too small. Those tests were all without HSE06."}, "notes": ["The layer's values leave out spin–orbit coupling.", "The shortest contact between the crystal's layers is Cl–Cl.", "The layer was relaxed with about 14 Å of vacuum between its images, keeping its symmetry, and wasn't tested for distortions or unstable vibrations. Its cell is converged to about 0.3% by its stress, with any steps made between relaxations in fixed cells.", "The space group and the ground state are the bulk crystal's, as are the sizes of the errors in the later notes, though their warnings about the method hold for the layer too.", "The remaining notes are on the crystal's structure and ground state.", "The gap of a halide in r²SCAN+rVV10 is typically 25 to 35% too narrow, by our tests."], "caution": "Some of these results are doubtful; see the notes after them.", "structure": {"free_layer": {"layer_group_in_its_standard_setting": "p-4m2", "cell": {"a": 3.634, "b": 3.634, "gamma": 90.0}, "columns": ["element", "x", "y", "height_Å"], "atoms": [["Zn", 0.0, 0.0, 0.0], ["Cl", 0.5, 0.0, -1.367], ["Cl", 0.0, 0.5, 1.367]], "relaxed_in": "r²SCAN+rVV10"}, "bulk_crystal": {"origin_choice": 2, "cell": {"a": 3.661, "c": 10.553}, "sites": [["Zn", "2a", 0.75, 0.25, 0.75], ["Cl", "4d", 0.25, 0.25, 0.1222]], "relaxed_in": "r²SCAN+rVV10", "starting_structure": "a calculated one from the Materials Project"}}, "values": {"exfoliation_energy_meV_per_Å2": 12.8, "exfoliation_energy_meV_per_atom": 57, "layer_band_gap_eV": 5.04, "layer_gap_is_direct": true, "layer_valence_top_at": "Γ", "layer_conduction_bottom_at": "Γ", "layer_band_gap_hse06_eV": 5.96, "layer_ionisation_energy_eV": 8.1, "layer_electron_affinity_eV": 3.06, "layer_magnetic_order": "none", "layer_thickness_between_outermost_nuclei_Å": 2.73, "layer_strain_when_freed_percent": -0.7, "layer_spacing_in_the_crystal_Å": 5.28, "shortest_contact_between_layers_Å": 3.65}, "ground_state": {"method": "r²SCAN+rVV10", "program": "dft", "energy_above_hull_meV_per_atom": 0, "magnetic_order": "none"}, "notes_on_the_results": {"notes": ["Where the edges lie is less sure than the gap, since other valleys may come close.", "In HSE06, by the DFT code, at the same positions and without spin–orbit coupling, the layer's gap is 5.96 eV, direct or nearly so. The crystal's gap in HSE06 is 5.40 eV."]}, "run_times": {"this_property": ["r²SCAN+rVV10 single point, 5 runs: from 4 s to 8 s (both of those: 6 atoms, 147 k-points) on 4 vCPUs (AMD EPYC), summing to 31 s.", "r²SCAN+rVV10 relaxation in a fixed cell, 3 runs (3 atoms, 49 k-points, cell with vacuum): from 5 s (3 steps) to 7 s (4 steps) on 4 vCPUs (AMD EPYC), summing to 19 s.", "r²SCAN+rVV10 single point with band energies, 2 runs (3 atoms, 49 k-points, cell with vacuum): 8 s (bands at 20 k-points) and 13 s (bands at 41 k-points) on 4 vCPUs (AMD EPYC).", "HSE06 single point with band energies (3 atoms, 36 k-points, bands at 2 k-points): 15 s on 16 vCPUs (AMD EPYC).", "HSE06 single point (6 atoms, 36 k-points): 7 s on 16 vCPUs (AMD EPYC).", "Together these used 11 vCPU-minutes."]}}